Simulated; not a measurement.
{"formula": "NaAg2YCl6", "space_group": "R3", "property": "band gap", "method": {"name": "HSE06, without phonons or spin–orbit coupling, but for the values that name the coupling", "program": "dft"}, "notes": ["Coordinates of k are in the reciprocal axes of the conventional cell."], "structure": {"cell": {"a": 6.804, "c": 18.484}, "sites": [["Na", "3a", 0, 0, 0], ["Ag", "3a", 0, 0, 0.1971], ["Ag", "3a", 0, 0, 0.7015], ["Y", "3a", 0, 0, 0.5044], ["Cl", "9b", 0.0035, 0.696, 0.5933], ["Cl", "9b", 0.005, 0.3568, 0.7615]], "relaxed_in": "r²SCAN+rVV10", "starting_structure": "a calculated one from the Alexandria database"}, "values": {"band_gap_eV": 4.36, "gap_type": "direct", "valence_top_at": "Γ", "conduction_bottom_at": "Γ", "least_direct_gap_eV": 4.36, "band_gap_with_spin_orbit_eV": 4.31}, "ground_state": {"method": "r²SCAN+rVV10", "program": "dft", "energy_above_hull_meV_per_atom": 16, "band_gap_eV": 3.33, "magnetic_order": "none"}, "notes_on_the_results": {"notes": ["The valence bands are as high at the zone-boundary point k = (0, 0.5, 1), to within 0.01 eV.", "The gap with spin–orbit coupling is HSE06's, less the 0.05 eV that the coupling takes from the gap in r²SCAN on this structure."], "on_the_method": {"known_error": "In our tests on ten ionic halides to which it gave 4 to 6 eV, HSE06 was 1.1 to 2.6 eV narrower than the measured band gap."}}, "run_times": {"this_property": ["HSE06 single point with band energies (10 atoms, 25 k-points, bands at 3 k-points): 9 s on 16 vCPUs (AMD EPYC).", "r²SCAN single point, 2 runs (10 atoms): 8 s (50 k-points) and 12 s (196 k-points) on 4 vCPUs (AMD EPYC).", "r²SCAN single point with band energies, 2 runs (10 atoms, 50 k-points): 7 s (bands at 10 k-points) and 12 s (bands at 41 k-points) on 4 vCPUs (AMD EPYC).", "r²SCAN+SOC single point with band energies (10 atoms, 50 k-points, with a search for the band edges over many further k-points): 28 s on 16 vCPUs (Intel Xeon).", "Together these used 12 vCPU-minutes.", "Of these, the runs added for a study of the band edges with spin–orbit coupling (methods run: r²SCAN, r²SCAN+SOC) used 10 vCPU-minutes.", "A calculation may also rest on runs that weren't added for it."]}}